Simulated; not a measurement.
{"formula": "Ru2GeAs", "space_group": "Pmc2_1", "property": "relaxed structure and formation energy", "method": {"name": "r²SCAN", "program": "dft", "known_error": "On compounds other than oxides and halides in our tests, it missed measured formation enthalpies by 0.06 eV per atom and volumes by 1.6% on average. Its competing phases and elements may have used any of our builds. Put on one zero, their energies agreed within 0.13 meV per atom in nine of ten, but about one magnetic run in fifty ended in another state."}, "notes": ["A learned potential took the relaxation's first steps, and DFT finished it. No distortion of lower symmetry was looked for, except any that an order of spins or orbitals brings, so the crystal may be unstable against one.", "The hull is built from a list of measured and predicted phases of these elements, in the same method. Most of those were relaxed by a learned potential and then loosely by DFT, which in a few left the potential's cell as it was.", "In our tests the cohesive energies of 22 transition metals missed by 0.4 eV per atom on average, and a compound carries its elements' errors in proportion.", "The states at the Fermi level are averaged over about 0.1 eV.", "A label such as Ru1 counts that element's sites, in the structure's order.", "The formation energy is relative to hcp Ru, diamond Ge and black As (not its usual form).", "Our list of phases has no other structure of this formula, so none was compared."], "structure": {"cell": {"a": 3.116, "b": 6.486, "c": 5.867}, "sites": [["Ru", "2a", 0, 0.0459, 0], ["Ru", "2b", 0.5, 0.4544, 0.0062], ["Ge", "2a", 0, 0.3099, 0.3036], ["As", "2b", 0.5, 0.1938, 0.6954]], "relaxed_in": "r²SCAN", "before_relaxation": {"source": "a calculated one from the Open Quantum Materials Database", "space_group": "Pmc2_1", "cell": {"a": 3.138, "b": 6.531, "c": 5.915}, "sites": [["Ru", "2a", 0, 0.0472, 0], ["Ru", "2b", 0.5, 0.4537, 0.0106], ["Ge", "2a", 0, 0.3088, 0.3071], ["As", "2b", 0.5, 0.1946, 0.6974]]}}, "values": {"formation_energy_eV_per_atom": -0.287, "energy_above_hull_meV_per_atom": 18, "cohesive_energy_eV_per_atom": 5.12, "band_gap_eV": 0.0, "states_at_fermi_level_per_eV_per_atom": 0.36, "unenhanced_sommerfeld_coefficient_mJ_per_K2_per_mol_of_atoms": 0.86, "density_g_per_cm3": 9.79, "volume_Å3_per_atom": 14.82, "magnetic_order": "none", "dimensions_of_bonding": 3, "is_polar": true, "nearest_neighbours_Å": {"Ru–Ge": 2.47, "Ru–As": 2.48}, "neighbours": {"Ru1": "2 Ge at 2.47 and 2.58 Å, 4 As (2 at 2.48 and 2 at 2.56 Å) and 6 Ru (2 at 2.99, 2 at 3.07 and 2 at 3.12 Å)", "Ru2": "4 Ge (2 at 2.49 and 2 at 2.52 Å), 2 As at 2.49 and 2.54 Å and 6 Ru (2 at 2.99, 2 at 3.07 and 2 at 3.12 Å)", "Ge": "6 Ru at 2.47 to 2.58 Å and 2 As at 2.88 Å", "As": "6 Ru at 2.48 to 2.56 Å and 2 Ge at 2.88 Å [distorted AsRu₆ trigonal prism]"}, "shortest_distances_of_other_pairs_Å": {"Ge–Ge": 3.12}, "lowest_mixture_of_other_formulas": [{"formula": "Ru2Ge3", "space_group": "Pbcn", "share_of_atoms": 0.417, "formation_energy_eV_per_atom": -0.326, "structure_is_from": "the Materials Project"}, {"formula": "RuAs2", "space_group": "Pnnm", "share_of_atoms": 0.375, "formation_energy_eV_per_atom": -0.451, "structure_is_from": "the Materials Project"}, {"formula": "Ru", "share_of_atoms": 0.208}], "energy_above_that_mixture_meV_per_atom": 18}, "notes_on_the_results": {"notes": ["Through its 4 As, Ru1 shares edges with 4 Ru, and corners with 12 Ru (Ru–As–Ru 75 to 140°). Through its 2 As, Ru2 shares corners with 10 Ru (Ru–As–Ru 73 to 140°). That count leaves out Ge.", "No lower state came from starting with parallel spins."]}, "run_times": {"relaxation_and_ground_state": ["The learned potential PET-MAD, first guess at the structure, which DFT may not use (8 atoms): 14 s on 4 vCPUs (AMD EPYC).", "r²SCAN single point, 5 runs (8 atoms): from 10 s (270 k-points, light settings) to 25 s (728 k-points) on 4 vCPUs (AMD EPYC), summing to 89 s.", "r²SCAN relaxation (8 atoms, 350 k-points, 7 steps): 12 s on 16 vCPUs (AMD EPYC).", "r²SCAN single point with band energies (8 atoms, 360 k-points, bands at 318 k-points): 13 s on 16 vCPUs (AMD EPYC).", "Together these used 14 vCPU-minutes."]}}